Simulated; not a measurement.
{"title": "On δ-ZnCl₂(100), one Zn atom takes 1 NMe₃", "sort": "ligand addition", "process": "A model of a step in thermal atomic layer etching. Materials and reagents are varied systematically, so this pair needn't be a known or workable etch.", "surface": "δ-ZnCl₂(100). The reacting atom is one of the top Zn atoms, chosen for its low coordination. It starts with 4 Cl as neighbours, of which no Cl is terminal.", "notation": "Each energy is that of its equation's right side less the left, so it's negative where energy is released. What isn't in square brackets is a gas. NMe₃ is trimethylamine.", "series": [{"series": "On chlorides, heavier halides and chlorinated surfaces, a metal atom takes 1 NMe₃", "what_changes": "the surface", "here": "δ-ZnCl₂(100)"}, {"series": "On δ-ZnCl₂(100), one Zn atom takes 1 of a neutral base", "what_changes": "the ligand", "here": "NMe₃"}, {"series": "On δ-ZnCl₂(100), one Zn atom takes one NMe₃ after another", "what_changes": "their number", "here": 1}], "method": {"slab": "The slab was cut from the crystal, at r²SCAN+rVV10's lattice, as a stoichiometric and nonpolar one whose ending the learned potential PET-MAD chose. Both its sides were relaxed in r²SCAN+rVV10 before its lowest atoms were held. For this record DFT relaxed all but the 25 held atoms of the slab's 72 (Zn₂₄Cl₄₈), in a periodic cell of 14.26 by 14.26 Å at 64° (1.82 nm²) that is 30 Å high.", "dft": "Plane-wave PAW DFT in our DFT code, with a cutoff of 570 eV (around which the plane waves fade out), the Γ point alone, Gaussian smearing of 0.02 eV and a dipole correction. Each gas is one molecule in a box, at the same cutoff. Structures were converged on r²SCAN+rVV10's own forces, to 0.03 eV/Å unless a doubt says otherwise, by our optimiser, in which a learned potential only chooses the next point. Each energy is then a single point with a search for lower electronic states, magnetic ones included. The values in HSE06-D3(BJ), rev-vdW-DF2, RPBE and ωB97M-V are such single points on r²SCAN+rVV10's structures, and not those methods' own minima or saddles. RPBE has no dispersion term, so can put a state that dispersion binds, as it does a large adsorbed molecule, far too high.", "search": "Each changed surface was searched with the potential PET-MAD-S 1.6, learned from r²SCAN without spin, with D3(BJ) added, in 144 to 960 relaxations from random starts, short hot dynamics, ligands placed anew and hops of anions. Only forms in which every ligand is whole and bonded to the reacting atom, and no other metal atom has moved by over 1.6 Å, were counted. Those counts include a deeper search, from new starts and with more moves of anions, for the surface without its Zn atom and 2 Cl. The vacancy was also searched without the limit on moves. Molecules' shapes and spins were searched with the learned potential OrbMol-v2. DFT relaxed the lowest one or few of each, and its own lowest is given. A lower form may exist.", "crystal": "The bulk crystal is ZnCl₂ in the space group Pna2_1, relaxed in r²SCAN+rVV10, with a 4×3×4 mesh of k-points."}, "known_errors": ["This sort of step hasn't been checked against measurements on surfaces.", "A search with twice the effort and another seed led DFT to a form of one of the changed surfaces over 0.1 eV lower in 11 of 46 repeated cases (by up to 1.33 eV). Those repeats were made without any deeper search. On halides, slabs with 1.5 to 2.1 times the atoms changed 12 cases' energies by 0.076 eV on average (2.1% of their mean size), and by at most 0.22. VASP, on the same structures and where it found the same total moments, changed 26 cases' energies by 0.035 eV on average (1.3% of their mean size), and by at most 0.18. A finer k-mesh changed 24 cases' energies by 0.007 eV on average (0.2% of their mean size), and by at most 0.08.", "With two or more ligands on the atom, one search alone can miss a far lower form. ", "Molecules and crystals passed our check of the changes between like cases, against measured or tabulated enthalpies, which include the vibrations that these energies lack. r²SCAN+rVV10's mean errors, with their shares of the enthalpies' mean size, were 0.17 eV (5%) for 19 sublimations of halides, 0.10 eV (9%) for 13 gaseous dimers and adducts, 0.31 eV (33%) for 9 gas reactions that each exchange two to four F for Cl (half of it from InF₃ alone) and 0.33 eV (35%) for 4 reactions that form gaseous acetylacetonates. In the first two groups its values mostly lie above the enthalpies. On r²SCAN+rVV10's structures the four shares were 4, 8, 50 and 52% in HSE06-D3(BJ); 11, 10, 39 and 46% in rev-vdW-DF2; 43, 42, 41 and 53% in RPBE; 4, 5, 35 and 24% in ωB97M-V.", "Energies are electronic ones, extrapolated to no smearing, with no zero-point, thermal or entropy terms and no spin–orbit coupling. They hold for this slab and coverage, and the slab's size wasn't varied for this case.", "These are differences between minima. No barrier was calculated, nor any decomposition of the ligands, and each gas is the one written molecule, though some would condense or form larger ones."], "values": [{"quantity": "energy to take up the last ligand", "definition": "[the starting surface] + NMe₃ → [the surface with 1 NMe₃ on its Zn atom]", "eV": {"r²SCAN+rVV10": -0.93, "HSE06-D3(BJ)": -0.86, "rev-vdW-DF2": -0.82, "RPBE": 0.0, "ωB97M-V": -0.98}, "agreement": "The 4 methods with dispersion agree on the sign, and span 0.16 eV, or 17% of r²SCAN+rVV10's value."}, {"quantity": "energy for the atom to leave with its ligands", "definition": "[the surface with 1 NMe₃ on its Zn atom] → [the surface without its Zn atom and 2 Cl] + ZnCl₂(NMe₃)", "eV": {"r²SCAN+rVV10": 2.34, "HSE06-D3(BJ)": 2.41, "rev-vdW-DF2": 2.06, "RPBE": 0.59, "ωB97M-V": 2.38}, "agreement": "The 4 methods with dispersion agree on the sign, and span 0.35 eV, or 15% of r²SCAN+rVV10's value. RPBE, without dispersion, has the same sign as r²SCAN+rVV10."}, {"quantity": "energy for the atom to leave as its plain halide", "definition": "[the starting surface] → [the surface without its Zn atom and 2 Cl] + ZnCl₂", "eV": {"r²SCAN+rVV10": 2.59, "HSE06-D3(BJ)": 2.62, "rev-vdW-DF2": 2.22, "RPBE": 1.17, "ωB97M-V": 2.52}, "agreement": "The 4 methods with dispersion agree on the sign, and span 0.40 eV, or 15% of r²SCAN+rVV10's value. RPBE, without dispersion, has the same sign as r²SCAN+rVV10."}, {"quantity": "energy of the whole removal from this site", "definition": "[the starting surface] + NMe₃ → [the surface without its Zn atom and 2 Cl] + ZnCl₂(NMe₃)", "eV": {"r²SCAN+rVV10": 1.42, "HSE06-D3(BJ)": 1.54, "rev-vdW-DF2": 1.25, "RPBE": 0.59, "ωB97M-V": 1.4}, "agreement": "The 4 methods with dispersion agree on the sign, and span 0.29 eV, or 20% of r²SCAN+rVV10's value. RPBE, without dispersion, has the same sign as r²SCAN+rVV10."}, {"quantity": "energy of the vacancy's healing", "definition": "[the surface without its Zn atom and 2 Cl] → [the surface without its Zn atom and 2 Cl, with its other metal atoms free to change sites]", "eV": {"r²SCAN+rVV10": -0.78, "HSE06-D3(BJ)": -0.8, "rev-vdW-DF2": -0.72, "RPBE": -0.49, "ωB97M-V": -0.75}, "agreement": "The 4 methods with dispersion agree on the sign, and span 0.08 eV, or 10% of r²SCAN+rVV10's value. RPBE, without dispersion, has the same sign as r²SCAN+rVV10."}, {"quantity": "energy of the whole removal from the bulk crystal", "definition": "[one Zn atom's share of the bulk crystal] + NMe₃ → ZnCl₂(NMe₃)", "eV": {"r²SCAN+rVV10": 0.45, "HSE06-D3(BJ)": 0.54, "rev-vdW-DF2": 0.33, "RPBE": -0.14, "ωB97M-V": 0.45}, "agreement": "The 4 methods with dispersion agree on the sign, and span 0.21 eV, or 47% of r²SCAN+rVV10's value. RPBE, without dispersion, has the opposite sign to r²SCAN+rVV10."}], "notes": ["The energies of leaving and removal are to the vacancy at the atom's own site. Adding the energy of healing gives them once its neighbours have moved."], "states": {"about": "All of these are r²SCAN+rVV10's, unless a key names another method. An atom's number is its place in the cell, and a bonded neighbour is any atom within about 1.3 times the sum of the covalent radii. A slab's gap and edges are those of the whole thin slab at its k-points, surface states and underside included, so they aren't the material's own. Where a molecule has no bound empty level, its LUMO is a state of its box. The dipole is the whole cell's, and is positive where its positive end is on top. Numbers differ from state to state. Positions are those of the reacting atom, its ligands and their bonded neighbours, or of the atoms around a vacancy, with the vacuum along +z.", "each": [{"state": "the starting surface", "formula": "Zn₂₄Cl₄₈", "bonded_neighbours_Å": {"Zn21": "Cl45 2.27, Cl48 2.27, Cl63 2.29, Cl62 2.31"}, "bonds_that_tie_it_to_the_surface_Å": {"Zn21": [2.27, 2.27, 2.29, 2.31]}, "bader_charges_e": {"Zn21": 1.19}, "gap_eV": {"r²SCAN+rVV10": 3.82, "HSE06-D3(BJ)": 4.74}, "band_edges_from_the_vacuum_eV": {"r²SCAN+rVV10": {"highest_filled": -7.2, "lowest_empty": -3.38}, "HSE06-D3(BJ)": {"highest_filled": -7.83, "lowest_empty": -3.09}}, "dipole_e_Å": 0.49, "positions_Å": "Zn21 11.65 11.70 14.50; Cl45 13.78 12.43 14.23; Cl48 10.77 11.55 12.42; Cl62 10.35 13.33 15.52; Cl63 11.75 9.76 15.71"}, {"state": "the surface with 1 NMe₃ on its Zn atom", "formula": "Zn₂₄C₃H₉NCl₄₈", "bonded_neighbours_Å": {"Zn21": "N73 2.17, Cl45 2.33, Cl62 2.39, Cl63 2.39, Cl48 2.53"}, "bonds_that_tie_it_to_the_surface_Å": {"Zn21": [2.33, 2.39, 2.39, 2.53]}, "ligands'_bonds_to_metal_atoms_Å": ["NMe₃: N73–Zn21 2.17"], "rise_from_its_starting_place_Å": 0.69, "bader_charges_e": {"Zn21": 1.22, "N73": -1.06, "sum over the ligands": 0.14}, "gap_eV": {"r²SCAN+rVV10": 3.81, "HSE06-D3(BJ)": 4.74}, "band_edges_from_the_vacuum_eV": {"r²SCAN+rVV10": {"highest_filled": -6.51, "lowest_empty": -2.7}, "HSE06-D3(BJ)": {"highest_filled": -7.14, "lowest_empty": -2.4}}, "dipole_e_Å": 1.19, "positions_Å": "Zn21 11.91 11.89 15.19; Cl45 13.88 12.39 14.06; Cl48 10.88 11.71 12.89; Cl62 10.23 13.51 15.73; Cl63 11.54 9.58 15.69; N73 12.84 12.15 17.13; C74 14.01 11.26 17.26; C75 11.88 11.85 18.21; C76 13.30 13.55 17.29; H77 13.69 10.22 17.18; H78 14.48 11.41 18.24; H79 14.73 11.49 16.48; H80 12.36 11.98 19.19; H81 11.02 12.52 18.14; H82 11.54 10.82 18.12; H83 14.03 13.78 16.51; H84 12.46 14.23 17.21; H85 13.78 13.67 18.27"}, {"state": "NMe₃", "formula": "C₃H₉N", "bader_charges_e": {"N1": -1.03}}, {"state": "the surface without its Zn atom and 2 Cl", "formula": "Zn₂₃Cl₄₆", "other_starts_relaxed_by_dft_lie_higher_by_eV": [0.04, 0.05, 0.1, 0.15, 0.31], "bonded_neighbours_Å": {"Cl47": "Zn15 2.44, Zn20 2.44, Zn19 2.46", "Cl44": "Zn15 2.26, Zn16 2.30", "Zn15": "Cl40 2.25, Cl41 2.26, Cl44 2.26, Cl47 2.44", "Zn19": "Cl57 2.24, Cl51 2.25, Cl55 2.25, Cl47 2.46", "Zn16": "Cl39 2.25, Cl60 2.26, Cl44 2.30, Cl59 2.32", "Zn11": "Cl38 2.26, Cl45 2.29, Cl58 2.29, Cl35 2.30", "Cl60": "Zn16 2.26, Zn9 2.28", "Zn9": "Cl33 2.26, Cl60 2.28, Cl42 2.30, Cl56 2.31"}, "gap_eV": {"r²SCAN+rVV10": 3.77, "HSE06-D3(BJ)": 4.7}, "dipole_e_Å": 0.41, "positions_Å": "Zn9 18.07 11.44 13.93; Zn11 4.97 19.63 13.51; Zn15 12.40 14.30 13.36; Zn16 15.79 14.43 14.36; Zn19 8.75 14.84 13.84; Cl44 13.97 13.02 14.37; Cl47 10.38 13.01 13.81; Cl60 17.35 13.09 15.32"}, {"state": "ZnCl₂(NMe₃)", "formula": "ZnC₃H₉NCl₂", "bonded_neighbours_Å": {"Zn1": "N4 2.09, Cl3 2.12, Cl2 2.13"}, "bader_charges_e": {"Zn1": 1.12, "Cl2": -0.64, "Cl3": -0.63, "N4": -1.07}, "homo_lumo_gap_eV": {"r²SCAN+rVV10": 5.87, "HSE06-D3(BJ)": 6.62}, "positions_Å": "Zn1 7.28 8.29 9.08; Cl2 7.53 6.36 9.93; Cl3 6.02 10.00 9.11; N4 8.88 8.57 7.76; C5 8.83 7.50 6.76; C6 8.82 9.89 7.10; C7 10.12 8.46 8.55; H8 7.91 7.58 6.18; H9 8.85 6.53 7.26; H10 9.69 7.57 6.08; H11 7.89 9.97 6.54; H12 9.67 10.01 6.43; H13 8.83 10.67 7.86; H14 10.16 9.25 9.29; H15 11.00 8.55 7.89; H16 10.14 7.49 9.05"}, {"state": "ZnCl₂", "formula": "ZnCl₂", "bonded_neighbours_Å": {"Zn1": "Cl3 2.05, Cl2 2.05"}, "bader_charges_e": {"Zn1": 1.09, "Cl3": -0.55}}, {"state": "the surface without its Zn atom and 2 Cl, with its other metal atoms free to change sites", "formula": "Zn₂₃Cl₄₆", "other_starts_relaxed_by_dft_lie_higher_by_eV": [0.44, 0.49], "bonded_neighbours_Å": {"Zn15": "Cl60 2.26, Cl59 2.27, Cl39 2.27, Cl40 2.28", "Cl60": "Zn20 2.25, Zn15 2.26", "Cl59": "Zn15 2.27, Zn19 2.27", "Zn20": "Cl60 2.25, Cl47 2.27, Cl49 2.27, Cl46 2.28", "Zn11": "Cl43 2.25, Cl45 2.27, Cl52 2.28, Cl56 2.31", "Cl45": "Zn10 2.27, Zn11 2.27", "Zn14": "Cl48 2.27, Cl38 2.28, Cl61 2.30, Cl58 2.31", "Zn10": "Cl51 2.25, Cl32 2.26, Cl45 2.27, Cl33 2.27"}, "gap_eV": {"r²SCAN+rVV10": 3.81, "HSE06-D3(BJ)": 4.74}, "dipole_e_Å": 0.57}]}, "run_times": ["r²SCAN+rVV10 relaxation in our DFT code, with the learned potential PET-MAD choosing the steps, 12 runs (69 to 85 atoms): 26 to 156 s each on 16 vCPUs (AMD EPYC, Intel Xeon).", "r²SCAN+rVV10 single point in our DFT code, with a search for lower electronic states, 12 runs (69 to 85 atoms): 45 to 126 s each on 16 vCPUs (AMD EPYC, AMD EPYC 9755, Intel Xeon 6975P-C).", "search for low forms with the learned potential PET-MAD and D3(BJ), 5 runs (69 to 85 atoms): 758 to 3,080 s each on 16 vCPUs (AMD EPYC, Intel Xeon).", "search for low forms with the learned potential PET-MAD and D3(BJ) (72 atoms): 1,075 s on 32 vCPUs (AMD EPYC).", "rev-vdW-DF2 single point in our DFT code, with a search for lower electronic states, 4 runs (69 to 85 atoms): 39 to 150 s each on 16 vCPUs (AMD EPYC, Intel Xeon).", "RPBE single point in our DFT code, with a search for lower electronic states, 4 runs (69 to 85 atoms): 20 to 320 s each on 16 vCPUs (AMD EPYC, Intel Xeon).", "HSE06-D3(BJ) single point in our DFT code, with a search for lower electronic states, 2 runs (72 to 85 atoms): 16 to 21 s each on one H100.", "ωB97M-V single point in our DFT code, with a search for lower electronic states, 2 runs (69 to 72 atoms): 34 to 36 s each on one H200.", "ωB97M-V single point in our DFT code, with a search for lower electronic states (85 atoms): 42 s on one H100.", "search for a molecule's low forms with the learned potential OrbMol-v2, 3 runs (3 to 16 atoms): 15 to 41 s each on 8 vCPUs (AMD EPYC).", "r²SCAN+rVV10 relaxation of a molecule in our DFT code, with the learned potential OrbMol-v2 choosing the steps, 3 runs (3 to 16 atoms): 16 to 36 s each on 16 vCPUs (AMD EPYC, Intel Xeon).", "r²SCAN+rVV10 single point of a molecule in our DFT code, with a search for lower electronic states, 3 runs (3 to 16 atoms): 40 to 49 s each on 8 vCPUs (AMD EPYC).", "rev-vdW-DF2 single point of a molecule in our DFT code, with a search for lower electronic states, 3 runs (3 to 16 atoms): 22 to 98 s each on 8 vCPUs (AMD EPYC, Intel Xeon).", "RPBE single point of a molecule in our DFT code, with a search for lower electronic states, 3 runs (3 to 16 atoms): 10 to 55 s each on 8 vCPUs (AMD EPYC, Intel Xeon).", "HSE06-D3(BJ) single point of a molecule in our DFT code, with a search for lower electronic states, 2 runs (3 to 13 atoms): 24 to 30 s each on 8 vCPUs (AMD EPYC).", "ωB97M-V single point of a molecule in our DFT code, with a search for lower electronic states, 2 runs (3 to 13 atoms): 72 to 89 s each on 8 vCPUs (AMD EPYC).", "HSE06-D3(BJ) single point in our DFT code, with a search for lower electronic states (69 atoms): 200 s on 16 vCPUs (AMD EPYC).", "ωB97M-V single point in our DFT code, with a search for lower electronic states (69 atoms): 724 s on 16 vCPUs (AMD EPYC).", "HSE06-D3(BJ) single point of a molecule in our DFT code, with a search for lower electronic states (16 atoms): 37 s on 16 vCPUs (AMD EPYC).", "ωB97M-V single point of a molecule in our DFT code, with a search for lower electronic states (16 atoms): 165 s on 16 vCPUs (Intel Xeon).", "HSE06-D3(BJ) single point in our DFT code, with a search for lower electronic states (69 atoms): 14 s on one H200.", "r²SCAN+rVV10 single point of the bulk crystal in our DFT code, with a search for lower electronic states (12 atoms): 8 s on 16 vCPUs (AMD EPYC).", "rev-vdW-DF2 single point of the bulk crystal in our DFT code, with a search for lower electronic states (12 atoms): 7 s on 16 vCPUs (AMD EPYC).", "RPBE single point of the bulk crystal in our DFT code, with a search for lower electronic states (12 atoms): 6 s on 16 vCPUs (AMD EPYC).", "HSE06-D3(BJ) single point of the bulk crystal in our DFT code, with a search for lower electronic states (12 atoms): 15 s on one H200.", "ωB97M-V single point of the bulk crystal in our DFT code, with a search for lower electronic states (12 atoms): 20 s on one H200."]}